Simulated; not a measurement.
{"formula": "Ba3MgPt2O9", "space_group": "P6_3/mmc", "property": "magnetic moments under pressure", "method": {"name": "r²SCAN, from cells of slightly less and more volume with the shape and atoms relaxed, at 0 K", "program": "dft", "known_error": "In our tests of r²SCAN on three strongly magnetic metals, the net moment's fall with pressure was within 12% of the measured one in two of them, but three times too small in YFe₂, and in 29 crystals whose d ln m/d ln V was 1 or more, another meta-GGA found no magnetic order in half, and typically differed by a factor of two in the rest."}, "notes": ["The values leave out spin–orbit coupling.", "The remaining notes are on the crystal's structure and ground state.", "Without a U, r²SCAN can turn an insulating oxide or halide with moments into a metal.", "r²SCAN can give a metal moments that are too large, or that the real one lacks, and can choose the wrong order."], "caution": "The crystal's structure or ground state is in some doubt; see the notes after the results.", "values": {"log_moment_slope_with_log_volume": 0.05, "hydrostatic_bulk_modulus_GPa": 114}, "structure": {"cell": {"a": 5.774, "c": 14.391}, "sites": [["Ba", "2b", 0, 0, 0.25], ["Ba", "4f", "1/3", "2/3", 0.085], ["Mg", "2a", 0, 0, 0], ["Pt", "4f", "1/3", "2/3", 0.6549], ["O", "6h", 0.516, 0.032, 0.25], ["O", "12k", 0.1699, 0.3398, 0.5809]], "relaxed_in": "r²SCAN", "starting_structure": "a guess, made by putting other elements into another crystal's structure, and relaxing or resizing it with learned potentials"}, "ground_state": {"method": "r²SCAN", "program": "dft", "energy_above_hull_meV_per_atom": 0, "magnetic_order": "ferromagnetic"}, "notes_on_the_results": {"notes": ["With 2% less and more volume (steps of 0.02 in ln V), and the shape and atoms relaxed, in the same magnetic order, the pressure changes by +2.39 and −2.15 GPa, which is a bulk modulus of 114 GPa. Each 1% of volume changes a by 0.34% and c by 0.32%.", "The integral of the spin density's size, which is 0.14 μB per atom, changes by −0.11% when squeezed and by +0.08% when stretched, so d ln m/d ln V is 0.05. The net moment changes by −0.001 and 0.000 μB per formula unit.", "The remaining notes are on the crystal's structure and ground state.", "The Pt ions lie on a symmetry axis and, by a rough count from the net moment, may have their d level partly filled. Uniform strains that split it led to no clearly lower state, but no run started from a Jahn–Teller distortion that alternates from ion to ion. So r²SCAN could have missed a gap that needs such a distortion, or an order of the orbitals or charges.", "The ground state's Fermi level lies about 0.4 eV below a gap of about 1.9 eV, with 4 holes between them for every 30 atoms.", "The moments vanish in a run with spin–orbit coupling, so the magnetic order that is given may exist only without it."]}, "run_times": {"this_property": ["r²SCAN relaxation in a fixed cell, 5 runs (30 atoms, 324 k-points, spin-polarised): from 47 s (3 steps) to 67 s (5 steps) on 16 vCPUs (AMD EPYC), summing to 5.1 min."]}}